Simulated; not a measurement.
{"formula": "Gd2Ge2O7", "space_group": "P1", "property": "Mössbauer parameters", "of": {"nucleus": "155Gd"}, "method": {"name": "r²SCAN", "program": "dft", "known_error": "In our tests its isomer shifts missed 17 measured ones by 0.02 mm/s on average, of a range of 0.7."}, "notes": ["The parameters are for atoms at rest. Velocities are for the γ ray of 86.5 keV. The coupling is eQVzz, for the ground level's tabulated quadrupole moment Q of +1270 mb (Stone, IAEA, INDC(NDS)-0833, 2021). A site's number counts its element's sites in the structure's order.", "The isomer shift is against a source in SmPd₃, from the density at the nucleus by a straight line that is fitted to the measured shifts of 17 sites. Thirteen of those sites are in closely related silicides, and none is in an oxide. In our tests on three metals, Vzz was 0.4 to 1.6 times the measured one.", "Spin–orbit coupling is left out, which can move the gradients at and beside Gd. In our tests it moved some heavy elements' by next to nothing, and Bi's in Bi₂Se₃ by over half.", "The gradients are those of the magnetic state, whose order, uneven filling of the orbitals or slight distortion can give a site a gradient or an asymmetry that the structure's symmetry forbids.", "Where the asymmetry is near 1, the signs and Vzz's axis say little.", "The remaining notes are on the crystal's structure and ground state.", "A real form can lie above another if it is made at high pressure or temperature. DFT can also misrank two forms, as r²SCAN puts rutile above anatase, and hcp Co above bcc.", "The gap in r²SCAN is typically 20 to 30% too narrow, by our tests.", "r²SCAN can choose the wrong magnetic order, or give one to a crystal that really has none."], "caution": "The crystal's structure or ground state is in some doubt; see the notes after the results.", "values": {"sites": {"Gd1": {"isomer_shift_mm_per_s": 0.53, "quadrupole_coupling_mm_per_s": 6.27, "Vzz_1e21_V_per_m2": 14.2, "asymmetry": 0.29, "Vzz_axis": "at 82° to its shortest bond (to O)"}, "Gd2": {"isomer_shift_mm_per_s": 0.53, "quadrupole_coupling_mm_per_s": 5.96, "Vzz_1e21_V_per_m2": 13.5, "asymmetry": 0.89, "Vzz_axis": "at 75° to its shortest bond (to O)"}, "Gd3": {"isomer_shift_mm_per_s": 0.58, "quadrupole_coupling_mm_per_s": 7.52, "Vzz_1e21_V_per_m2": 17.1, "asymmetry": 0.98}, "Gd4": {"isomer_shift_mm_per_s": 0.57, "quadrupole_coupling_mm_per_s": 11.19, "Vzz_1e21_V_per_m2": 25.4, "asymmetry": 0.98}, "Gd5": {"isomer_shift_mm_per_s": 0.54, "quadrupole_coupling_mm_per_s": 4.2, "Vzz_1e21_V_per_m2": 9.53, "asymmetry": 0.33, "Vzz_axis": "at 57° to its shortest bond (to O)"}, "Gd6": {"isomer_shift_mm_per_s": 0.54, "quadrupole_coupling_mm_per_s": 2.78, "Vzz_1e21_V_per_m2": 6.32, "asymmetry": 0.39, "Vzz_axis": "at 71° to its shortest bond (to O)"}, "Gd7": {"isomer_shift_mm_per_s": 0.59, "quadrupole_coupling_mm_per_s": 10.1, "Vzz_1e21_V_per_m2": 23.0, "asymmetry": 0.49, "Vzz_axis": "at 83° to its shortest bond (to O)"}, "Gd8": {"isomer_shift_mm_per_s": 0.58, "quadrupole_coupling_mm_per_s": -7.66, "Vzz_1e21_V_per_m2": -17.4, "asymmetry": 0.9, "Vzz_axis": "at 21° to its shortest bond (to O)"}, "Gd9": {"isomer_shift_mm_per_s": 0.55, "quadrupole_coupling_mm_per_s": 5.5, "Vzz_1e21_V_per_m2": 12.5, "asymmetry": 0.56, "Vzz_axis": "at 84° to its shortest bond (to O)"}, "Gd10": {"isomer_shift_mm_per_s": 0.53, "quadrupole_coupling_mm_per_s": 6.4, "Vzz_1e21_V_per_m2": 14.5, "asymmetry": 0.19, "Vzz_axis": "at 81° to its shortest bond (to O)"}, "Gd11": {"isomer_shift_mm_per_s": 0.6, "quadrupole_coupling_mm_per_s": 8.71, "Vzz_1e21_V_per_m2": 19.8, "asymmetry": 0.79, "Vzz_axis": "at 79° to its shortest bond (to O)"}, "Gd12": {"isomer_shift_mm_per_s": 0.59, "quadrupole_coupling_mm_per_s": 8.5, "Vzz_1e21_V_per_m2": 19.3, "asymmetry": 0.77, "Vzz_axis": "at 76° to its shortest bond (to O)"}}, "mean_isomer_shift_mm_per_s": 0.56}, "structure": {"cell": {"a": 6.802, "b": 6.856, "c": 18.478, "alpha": 88.43, "beta": 86.07, "gamma": 88.3}, "sites": [["Gd", "1a", 0, 0, 0], ["Gd", "1a", 0.0279, 0.3352, 0.3215], ["Gd", "1a", 0.1234, 0.2576, 0.82], ["Gd", "1a", 0.3012, 0.7467, 0.5108], ["Gd", "1a", 0.4003, 0.3526, 0.6492], ["Gd", "1a", 0.4252, 0.4374, 0.1737], ["Gd", "1a", 0.5026, 0.0146, 0.3043], ["Gd", "1a", 0.7007, 0.5254, 0.0014], ["Gd", "1a", 0.8077, 0.4798, 0.498], ["Gd", "1a", 0.8227, 0.7858, 0.8211], ["Gd", "1a", 0.9035, 0.0914, 0.6496], ["Gd", "1a", 0.9176, 0.6962, 0.1696], ["Ge", "1a", 0.0222, 0.8426, 0.3565], ["Ge", "1a", 0.2058, 0.4997, 0.9945], ["Ge", "1a", 0.2726, 0.7465, 0.8515], ["Ge", "1a", 0.2874, 0.2404, 0.4919], ["Ge", "1a", 0.3976, 0.8857, 0.699], ["Ge", "1a", 0.4238, 0.899, 0.121], ["Ge", "1a", 0.5408, 0.5456, 0.3321], ["Ge", "1a", 0.5506, 0.0376, 0.9693], ["Ge", "1a", 0.6179, 0.2854, 0.8274], ["Ge", "1a", 0.7014, 0.984, 0.4698], ["Ge", "1a", 0.8944, 0.2271, 0.1683], ["Ge", "1a", 0.93, 0.555, 0.6562], ["O", "1a", 0.0062, 0.6707, 0.2906], ["O", "1a", 0.0142, 0.6579, 0.0283], ["O", "1a", 0.0472, 0.5868, 0.5706], ["O", "1a", 0.0267, 0.7622, 0.446], ["O", "1a", 0.0654, 0.3698, 0.6999], ["O", "1a", 0.0866, 0.313, 0.9545], ["O", "1a", 0.1021, 0.595, 0.8197], ["O", "1a", 0.1061, 0.338, 0.4399], ["O", "1a", 0.0875, 0.3796, 0.1907], ["O", "1a", 0.1087, 0.9389, 0.88], ["O", "1a", 0.1699, 0.0299, 0.322], ["O", "1a", 0.1815, 0.017, 0.7271], ["O", "1a", 0.21, 0.1032, 0.5705], ["O", "1a", 0.2567, 0.7288, 0.1549], ["O", "1a", 0.3475, 0.9836, 0.0307], ["O", "1a", 0.3652, 0.6336, 0.9298], ["O", "1a", 0.3614, 0.6921, 0.6446], ["O", "1a", 0.3923, 0.3588, 0.3009], ["O", "1a", 0.4111, 0.7256, 0.381], ["O", "1a", 0.3907, 0.4289, 0.05], ["O", "1a", 0.4333, 0.3574, 0.7719], ["O", "1a", 0.4356, 0.4258, 0.5216], ["O", "1a", 0.4571, 0.1515, 0.8916], ["O", "1a", 0.4753, 0.8028, 0.7902], ["O", "1a", 0.454, 0.0886, 0.1786], ["O", "1a", 0.4528, 0.0725, 0.4443], ["O", "1a", 0.5666, 0.0553, 0.6652], ["O", "1a", 0.6101, 0.6726, 0.2482], ["O", "1a", 0.6373, 0.7679, 0.5137], ["O", "1a", 0.6419, 0.7704, 0.0934], ["O", "1a", 0.7201, 0.1893, 1.0016], ["O", "1a", 0.7315, 0.4396, 0.3803], ["O", "1a", 0.7143, 0.8452, 0.9411], ["O", "1a", 0.7347, 0.4093, 0.6327], ["O", "1a", 0.7359, 0.4723, 0.8676], ["O", "1a", 0.7564, 0.4102, 0.1238], ["O", "1a", 0.7874, 0.1762, 0.2544], ["O", "1a", 0.7849, 0.9775, 0.3761], ["O", "1a", 0.8032, 0.1419, 0.526], ["O", "1a", 0.8082, 0.1264, 0.7936], ["O", "1a", 0.8567, 0.769, 0.6984], ["O", "1a", 0.971, 0.0194, 0.1221]], "relaxed_in": "r²SCAN", "starting_structure": "a measured one from the Crystallography Open Database"}, "ground_state": {"method": "r²SCAN", "program": "dft", "energy_above_hull_meV_per_atom": 8, "magnetic_order": "ferrimagnetic", "kind_of_order_is_decided_in_this_method": false}, "notes_on_the_results": {"notes": ["At Gd3 the asymmetry is so near 1 that the quadrupole coupling and Vzz have no sign.", "At Gd4 the asymmetry is so near 1 that the quadrupole coupling and Vzz have no sign.", "No hyperfine field is given, since in our tests at Eu and Gd its contact part was 3 to 8 times the whole measured field.", "The remaining notes are on the crystal's structure and ground state.", "The crystal lies 8 meV per atom above another structure of this formula, one from OQMD in space group P4_12_12.", "The magnetic order is undecided, since the lowest states are too close to rank with confidence. Its opposed Gd moments are equal, as in an antiferromagnet, and it counts as ferrimagnetic only because no symmetry relates their sites."]}, "run_times": {"this_property": ["r²SCAN single point with electric field gradients (66 atoms, 64 k-points, spin-polarised): 19 min on 16 vCPUs (AMD EPYC)."]}}